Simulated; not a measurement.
{"formula": "RbLiNpTe3", "space_group": "Cmcm", "property": "effective masses", "method": {"name": "r²SCAN+rVV10 without spin–orbit coupling or phonons, as the bare bands' conductivity masses, averaged over each edge's carriers at 300 K", "program": "Our DFT code and BoltzTraP2 26.3.1", "known_error": "We have no test on magnets or on bands as narrow as its electrons', whose masses depend strongly on the functional, and whose real carriers often hop as small polarons."}, "notes": ["A carrier's mass is the harmonic mean over directions.", "The distance to the next band is the least at one k-point, among the states within 0.1 eV of the edge.", "The masses are averaged over magnetic domains.", "The moments are held in their order, which a real crystal may have lost at 300 K. Another order, even of nearly the same energy, can halve or double a heavy mass.", "Values are capped at 50 mₑ. A heavier mass is only rough, and the interpolation's noise can make it far too light.", "In reality an actinide's 5f bands are much changed by spin–orbit coupling and by correlation, which are left out, so the figures for any edge that is made of them are only a rough guide.", "The remaining notes are on the crystal's structure and ground state.", "A partly filled 5f shell has several states in r²SCAN, and a calculation can end in one that is up to 0.1 eV per atom above the lowest, with another gap and another ranking of the magnetic orders.", "The ground state's moments on neptunium are the spins alone, without the orbital moments that spin–orbit coupling brings. The real moments on neptunium, and their order, may be quite different, or they may vanish.", "With moments on an open 5f shell, the gap in r²SCAN+rVV10 was typically one to two thirds of HSE06's in our tests, both without spin–orbit coupling, which may narrow them.", "With spin–orbit coupling a gap in r²SCAN+rVV10 is usually too narrow, so it needn't be nearer the real one than the gap without.", "r²SCAN+rVV10 can choose the wrong magnetic order, or give one to a crystal that really has none."], "caution": "Some of these results are doubtful; see the notes after them.", "structure": {"cell": {"a": 4.514, "b": 15.403, "c": 11.692}, "sites": [["Rb", "4c", 0, 0.2552, 0.25], ["Li", "4c", 0, 0.54, 0.25], ["Np", "4a", 0, 0, 0], ["Te", "4c", 0, 0.9408, 0.25], ["Te", "8f", 0, 0.3699, 0.5483]], "relaxed_in": "r²SCAN+rVV10", "starting_structure": "a calculated one from the Open Quantum Materials Database"}, "values": {"electron_mass_mₑ": 5.1, "electron_masses_by_direction_mₑ": {"along a": 2.0, "along b": 17, "along c": "over 50"}, "electron_density_of_states_mass_mₑ": 11, "effective_density_of_conduction_states_at_300_K_per_cm3": 8.7e+20, "distance_to_the_next_conduction_band_of_its_spin_eV": 0.0, "hole_mass_mₑ": 2.4, "hole_masses_by_direction_mₑ": {"along b": 1.9, "along a": 2.6, "along c": 3.0}, "hole_density_of_states_mass_mₑ": 3.2, "effective_density_of_valence_states_at_300_K_per_cm3": 1.5e+20, "distance_to_the_next_valence_band_of_its_spin_eV": 0.0}, "ground_state": {"method": "r²SCAN+rVV10", "program": "our DFT code", "energy_above_hull_meV_per_atom": 36, "magnetic_order": "antiferromagnetic"}, "repeats": [{"of": "a calculation of effective masses", "report": ["Carrier masses, on the structure that our DFT code relaxed, by BoltzTraP2 on VASP's bands in r²SCAN+rVV10 without spin–orbit coupling, whose gap is 0.56 eV. They are averaged over the carriers in all of a band edge's valleys at 300 K, with one relaxation time, and over magnetic domains.", "Electrons: 1.98 mₑ along b, 2.36 along a and 9.33 along c, with a harmonic mean of 2.90. Their density-of-states mass, with all bands and valleys, is 3.50 mₑ. At the edge's own wavevector, the next band of its spin lies 0.11 eV higher. Among the states within 0.1 eV of the edge, that vertical distance falls to zero.", "Holes: 0.35 mₑ along c, 4.68 along a and 60 along b, with a harmonic mean of 0.97. Their density-of-states mass, with all bands and valleys, is 3.63 mₑ. At the edge's own wavevector, the next band of its spin lies 0.27 eV lower. Among the states within 0.1 eV of the edge, that vertical distance falls to about 0.02 eV.", "A mass over 50 mₑ is only rough, and the interpolation's noise can make it far too light.", "The magnetic cell is twice as large as the crystal's primitive cell. That folds the bands, so the next band can be the same one, brought from another wavevector.", "Each run chooses its own uniform k-mesh, which here has 72 points, so part of any difference from another run may be the mesh's.", "In reality an actinide's 5f bands are much changed by spin–orbit coupling and by correlation, which are left out, so the figures for any edge that is made of them are only a rough guide."], "run_times": {"this_calculation": ["BoltzTraP2, band interpolation and Boltzmann transport (24 atoms, 24 bands, 689 irreducible k-points): 22 s on 4 vCPUs (Intel Xeon)."]}}], "notes_on_the_results": {"notes": ["Electrons: 1.96 mₑ along a, 16.9 along b and 53 along c, with a harmonic mean of 5.09. Their density-of-states mass, with all bands and valleys, is 10.6 mₑ. Two bands of one spin meet at the edge, to within 5 meV.", "HSE06 puts a band edge in another valley, so the masses may differ from these.", "The magnetic cell is twice as large as the crystal's primitive cell. That folds the bands, so the next band can be the same one, brought from another wavevector.", "The remaining notes are on the crystal's structure and ground state.", "The ground state's band edges weren't searched for again with spin–orbit coupling, so its gap with that may be too wide."]}, "run_times": {"this_property": ["Our DFT code, r²SCAN+rVV10 single point with band energies, 7 runs (24 atoms, 48 k-points, spin-polarised): from 2.4 min (bands at 1 k-point) to 14 min (bands at 320 k-points) on 16 vCPUs, summing to 65 min.", "BoltzTraP2, band interpolation and Boltzmann transport (24 atoms, 36 bands, 631 irreducible k-points): 17 s on 4 vCPUs (AMD EPYC).", "Together these used 17 vCPU-hours."]}}